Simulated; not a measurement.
{"formula": "Pt2Se3S", "space_group": "P-3m1", "property": "spin–orbit splittings at the band edges", "method": {"name": "r²SCAN with spin–orbit coupling", "program": "dft", "known_error": "In our tests on 11 semiconductors with no atom heavier than tellurium, r²SCAN's split-off energies were typically 5% under the measured ones (in Carrier and Wei, arXiv:cond-mat/0403409), while its gaps are usually too narrow, and its spin splittings have had only one test against measurement (Sakano et al., arXiv:1205.3005)."}, "notes": ["The bands, and so the gap, were made self-consistent with spin–orbit coupling, with no atom moved.", "The crystal has an inversion, which with time reversal keeps every level twofold, so no band's spins are split.", "Coordinates of k are in the reciprocal axes of the conventional cell."], "caution": "The crystal's structure or ground state is in some doubt; see the notes after the results.", "structure": {"cell": {"a": 7.353, "c": 5.3}, "sites": [["Pt", "1a", 0, 0, 0], ["Pt", "3e", 0.5, 0, 0], ["Se", "6i", 0.166, 0.834, 0.2529], ["S", "2d", "1/3", "2/3", 0.7886]], "relaxed_in": "r²SCAN+rVV10", "starting_structure": "a calculated one from the Alexandria database"}, "values": {"r²SCAN_gap_without_the_coupling_eV": 0.09, "r²SCAN_gap_with_the_coupling_eV": 0.12, "valence_top_at": "Γ", "conduction_bottom_at": "near k = (0.43, 0, 0.3)", "valence_spin_splitting_meV": 0, "valence_spin_splitting_coefficient_α_eV_Å": 0, "conduction_spin_splitting_meV": 0, "conduction_spin_splitting_coefficient_α_eV_Å": 0}, "ground_state": {"method": "r²SCAN+rVV10", "program": "dft", "energy_above_hull_meV_per_atom": 4, "magnetic_order": "none"}, "notes_on_the_results": {"notes": ["Without the coupling, the valence edge at Γ has three levels within 1.14 eV. With it, the second pair of levels there lies 980 meV lower than the first, and the third 1.45 eV lower. The closest fit to one threefold level has a split-off energy of 610 meV. That doesn't count as a value, since levels so far apart may be unrelated, and fit by chance.", "Without the coupling, the conduction edge isn't a threefold level that lies clear of the other bands, so it gets no split-off energy.", "The remaining notes are on the crystal's structure and ground state.", "In r²SCAN+rVV10, a gap as narrow as this crystal's is often half the real one, or less."]}, "run_times": {"this_property": ["r²SCAN single point, 2 runs (12 atoms): 7 s (36 k-points) and 18 s (175 k-points) on 4 vCPUs (AMD EPYC).", "r²SCAN single point with band energies, 2 runs (12 atoms, 150 k-points): 8 s (bands at 56 k-points) and 10 s (bands at 70 k-points) on 16 vCPUs (AMD EPYC).", "r²SCAN single point with band energies (12 atoms, 150 k-points, bands at 19 k-points): 15 s on 4 vCPUs (AMD EPYC).", "r²SCAN+SOC single point with band energies (12 atoms, 80 k-points, with a search for the band edges over many further k-points): 17 s on 16 vCPUs (AMD EPYC).", "Together these used 12 vCPU-minutes."]}}